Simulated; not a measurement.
{"formula": "Sc2CoCu", "space_group": "P4/mmm", "property": "electric field gradients and quadrupole couplings", "method": {"name": "r²SCAN", "program": "dft", "known_error": "In our tests on 74 crystals, none a known magnet or with a U, 83 quadrupole couplings lay typically 10% from the measured ones, but small ones can be far off, and in four salts with nearly degenerate d orbitals Fe's Mössbauer splittings were mostly 1.6 to 3 times too large."}, "notes": ["The gradients are for atoms at rest. Vzz is the tensor's principal value of largest size. A coupling is the size of eQVzz/h, for the isotope's tabulated quadrupole moment Q (Stone, IAEA, INDC(NDS)-0833, 2021).", "The gradients are those of the magnetic state, whose order, uneven filling of the orbitals or slight distortion can give a site a gradient or an asymmetry that the structure's symmetry forbids. Where it makes a site's atoms differ, the largest is given. An NQR line leaves out the hyperfine field of that order, which would split it.", "The remaining notes are on the crystal's structure and ground state.", "r²SCAN can give a metal moments that are too large, or that the real one lacks, and can choose the wrong order."], "caution": "Some of these results are doubtful; see the notes after them.", "values": {"sites": {"Sc": {"Vzz_1e21_V_per_m2": 0.2, "asymmetry": 0.0, "isotope": "45Sc", "quadrupole_coupling_size_MHz": 1.04, "highest_NQR_line_MHz": 0.224}, "Co": {"Vzz_1e21_V_per_m2": 0.72, "asymmetry": 0.0, "isotope": "59Co", "quadrupole_coupling_size_MHz": 7.3, "highest_NQR_line_MHz": 1.56}, "Cu": {"Vzz_1e21_V_per_m2": -2.17, "asymmetry": 0.0, "Vzz_axis": "along c", "isotope": "63Cu", "quadrupole_coupling_size_MHz": 11.5, "highest_NQR_line_MHz": 5.76}}}, "structure": {"cell": {"a": 3.178, "c": 6.455}, "sites": [["Sc", "2g", 0, 0, 0.2381], ["Co", "1c", 0.5, 0.5, 0], ["Cu", "1d", 0.5, 0.5, 0.5]], "relaxed_in": "r²SCAN", "starting_structure": "a calculated one from the Alexandria database"}, "ground_state": {"method": "r²SCAN", "program": "dft", "energy_above_hull_meV_per_atom": 0, "magnetic_order": "antiferromagnetic"}, "notes_on_the_results": {"notes": ["By Löwdin's projections, Cu's d orbitals hold 9.70 electrons, and dxy + dx²−y² − (dxz + dyz)/2 − dz² is 0.00, with z along the axis of Vzz. These counts move charge from anions to cations, so they compare only between sites with like neighbours, and to about 0.03 electron. A positive imbalance makes Vzz more positive, but uneven p orbitals, which aren't counted, often outweigh it.", "At Sc and Co, a coarser mesh of k-points may change the gradient by up to a quarter, or by 0.04 × 10²¹ V/m² where it is small.", "The remaining notes are on the crystal's structure and ground state.", "Learned potentials relaxed some other structures of this formula and put them higher, and DFT didn't calculate them, so one may still be lower."]}, "run_times": {"this_property": ["r²SCAN single point with electric field gradients, 2 runs (8 atoms, spin-polarised): 23 s (1,452 k-points) and 38 s (3,240 k-points) on 16 vCPUs (AMD EPYC).", "r²SCAN single point (8 atoms, 1,734 k-points, spin-polarised): 29 s on 16 vCPUs (AMD EPYC).", "Together these used 24 vCPU-minutes."]}}